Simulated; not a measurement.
{"formula": "K2FeF5·H2O", "space_group": "C2/c", "property": "electric field gradients and quadrupole couplings", "method": {"name": "r²SCAN+U (U = 2.5 eV on Fe)", "program": "dft", "known_error": "In our tests on 74 crystals, none a known magnet or with a U, 83 quadrupole couplings lay typically 10% from the measured ones, but small ones can be far off, and in four salts with nearly degenerate d orbitals Fe's Mössbauer splittings were mostly 1.6 to 3 times too large."}, "notes": ["The gradients are for atoms at rest. Vzz is the tensor's principal value of largest size. A coupling is the size of eQVzz/h, for the isotope's tabulated quadrupole moment Q (Stone, IAEA, INDC(NDS)-0833, 2021). A site's number counts its element's sites in the structure's order.", "The gradients are those of the magnetic state, whose order, uneven filling of the orbitals or slight distortion can give a site a gradient or an asymmetry that the structure's symmetry forbids. Where it makes a site's atoms differ, the largest is given. An NQR line leaves out the hyperfine field of that order, which would split it.", "Our tests had no ²H. Where water or a CH₃, NH₃ or NH₄ group turns, a measured coupling is an average, and can be far smaller.", "The remaining notes are on the crystal's structure and ground state.", "In our tests on five chlorides and bromides, the gap in r²SCAN with a U was up to 1.5 eV too narrow. We have tested no fluoride, whose gap may be several eV too narrow.", "r²SCAN+U can choose the wrong magnetic order, or give one to a crystal that really has none."], "structure": {"cell": {"a": 9.714, "b": 7.879, "c": 7.868, "beta": 97.92}, "sites": [["K", "8f", 0.2027, 0.004, 0.0381], ["Fe", "4e", 0, 0.2958, 0.25], ["O", "4e", 0, 0.5581, 0.25], ["H", "8f", 0.0293, 0.3729, 0.6564], ["F", "4e", 0, 0.0512, 0.25], ["F", "8f", 0.0793, 0.2959, 0.4911], ["F", "8f", 0.1843, 0.3063, 0.1871]], "relaxed_in": "r²SCAN+U (U = 2.5 eV on Fe)", "starting_structure": "a calculated one from the Materials Project"}, "values": {"sites": {"K": {"Vzz_1e21_V_per_m2": -1.42, "asymmetry": 0.73, "Vzz_axis": "at 21° to its shortest bond (to F)", "isotope": "39K", "quadrupole_coupling_size_MHz": 2.07, "highest_NQR_line_MHz": 1.12}, "Fe": {"Vzz_1e21_V_per_m2": -2.44, "asymmetry": 0.4}, "O": {"Vzz_1e21_V_per_m2": -13.4, "asymmetry": 0.62, "isotope": "17O", "quadrupole_coupling_size_MHz": 8.3, "highest_NQR_line_MHz": 2.34}, "H": {"Vzz_1e21_V_per_m2": 3.04, "asymmetry": 0.14, "isotope": "2H", "quadrupole_coupling_size_MHz": 0.21, "highest_NQR_line_MHz": 0.165}, "F1": {"Vzz_1e21_V_per_m2": 5.79, "asymmetry": 0.0}, "F2": {"Vzz_1e21_V_per_m2": 6.63, "asymmetry": 0.13}, "F3": {"Vzz_1e21_V_per_m2": 6.1, "asymmetry": 0.09}}}, "ground_state": {"method": "r²SCAN+U", "program": "dft", "energy_above_hull_meV_per_atom": 2, "magnetic_order": "antiferromagnetic"}, "run_times": {"this_property": ["r²SCAN+U single point with electric field gradients (22 atoms, 147 k-points, spin-polarised): 45 s on 16 vCPUs (AMD EPYC)."]}}